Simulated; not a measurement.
{"formula": "KBaGdWO6", "space_group": "F-43m", "property": "orbital make-up of the electronic states", "method": {"name": "r²SCAN, with Löwdin's projections of the states", "program": "our DFT code", "known_error": "In our tests on 61 crystals, our DFT code and VASP agreed within 0.05 eV on a centre and 1 point on a share nine times in ten, but another choice of orbitals often changes a share by 10 to 60% of itself, and typically moves a centre by 0.1 eV, or by 0.3 for an early metal's d and 0.7 for a metal's p."}, "notes": ["Our DFT code projects the states on free atoms' orbitals, made orthogonal by Löwdin's method, and our own script averages over energy, so counts and shares are approximate.", "A shell's centre is the mean energy of the middle 80% of its filled states, over all its element's atoms, and its marks are the means around their 10% and 90% points. Its count includes its share of the bonds, so a formally empty shell has one too.", "What a shell has below the lowest energy that is counted, as in the 2s bands of N, O and F, is left out, so its count can be short.", "r²SCAN puts Gd's filled 4f states about 3 eV too high, and its empty ones too low.", "Energies are from the valence-band top, and states are counted down to −12 eV, or −17 for K 3p and Ba 5p. A shell may have gaps between its marks, so its centre is a mean and needn't be a level. Weight in a distant band can pull a mark far out, and the centre too.", "The shares of the highest filled and the lowest empty state are means over any states that are degenerate with them. Those within 0.3 eV can differ, since a flatter band nearby can outweigh that state.", "The rest of the states lies in shells that aren't named, such as most elements' outer s, or in no orbital, as between the atoms. Most metals' empty p shells aren't projected on, so their neighbours' counts and shares take in part of that weight.", "The empty d shell of Ba is projected on for the shares, and not for the counts.", "The d shells of Ba and Gd are wide enough to take in part of the neighbours' states, so their weight in the filled states can be too high.", "These states are calculated without spin–orbit coupling, which would split Ba 5p, Gd 4f and W 5d.", "The remaining notes are on the crystal's structure and ground state.", "The gap in r²SCAN is typically 20 to 30% too narrow, by our tests.", "r²SCAN can choose the wrong magnetic order, or give one to a crystal that really has none."], "caution": "The crystal's structure or ground state is in some doubt; see the notes after the results.", "values": {"filled_shells": {"K 3p": {"electrons_per_atom": 6.0, "centre_eV": -11.68, "lower_mark_eV": -11.7, "upper_mark_eV": -11.6}, "Ba 5p": {"electrons_per_atom": 5.9, "centre_eV": -10.94, "lower_mark_eV": -11.1, "upper_mark_eV": -10.3}, "Gd 5d": {"electrons_per_atom": 1.3, "centre_eV": -2.6, "lower_mark_eV": -5.9, "upper_mark_eV": -0.9}, "Gd 4f": {"electrons_per_atom": 7.1, "centre_eV": -1.95, "lower_mark_eV": -2.4, "upper_mark_eV": -1.1}, "W 5d": {"electrons_per_atom": 3.0, "centre_eV": -3.96, "lower_mark_eV": -4.7, "upper_mark_eV": -3.5}, "O 2p": {"electrons_per_atom": 5.0, "centre_eV": -1.92, "lower_mark_eV": -4.2, "upper_mark_eV": -0.4}}, "shares_within_0.3_eV_of_the_valence_band_top_percent": {"O 2p": 95, "Gd 4f": 2, "Ba 5d": 1, "the rest": 1}, "shares_within_0.3_eV_of_the_conduction_band_bottom_percent": {"W 5d": 56, "Gd 5d": 24, "O 2p": 12, "Ba 5d": 5, "the rest": 3}, "shares_of_the_highest_filled_state_percent": {"O 2p": 99, "the rest": 1}, "shares_of_the_lowest_empty_state_percent": {"W 5d": 59, "Gd 5d": 26, "O 2p": 7, "Ba 5d": 5, "the rest": 3}, "other_spins_edge_below_the_valence_band_top_eV": 0.01, "other_spins_edge_above_the_conduction_band_bottom_eV": 0.15, "top_and_bottom_have_opposite_spins": false}, "structure": {"cell": {"a": 8.402}, "sites": [["K", "4a", 0, 0, 0], ["Ba", "4b", 0.5, 0.5, 0.5], ["Gd", "4c", 0.25, 0.25, 0.25], ["W", "4d", 0.75, 0.75, 0.75], ["O", "24g", 0.5209, 0.25, 0.25]], "relaxed_in": "r²SCAN", "starting_structure": "a calculated one from the Materials Project"}, "ground_state": {"method": "r²SCAN", "program": "our DFT code", "energy_above_hull_meV_per_atom": 1, "magnetic_order": "ferromagnetic", "kind_of_order_is_decided_in_this_method": false}, "notes_on_the_results": {"notes": ["The highest energy at which K 3p holds most of the states is −11.57 eV, and the next band begins 0.40 eV above that. The highest energy at which Ba 5p holds most of the states is −10.72 eV, and the next band begins 5.85 eV above that.", "The remaining notes are on the crystal's structure and ground state.", "The magnetic order is undecided, since the lowest states are too close to rank with confidence.", "The gap depends on the order: in r²SCAN and on the same k-points, another state, with opposed spins and no net moment, has a gap that is 0.08 eV wider."]}, "run_times": {"this_property": ["Our DFT code, r²SCAN single point with density of states, 2 runs (10 atoms, 5×5×5 k-mesh, 12×12×12 k-mesh for the density of states, spin-polarised): 14 to 31 s each on 16 vCPUs.", "Of these, the runs added for the analysis of the shells (methods run: r²SCAN) used 8.3 vCPU-minutes.", "Of these, the runs added for the analysis of the band edges (methods run: r²SCAN) used 3.7 vCPU-minutes.", "A calculation may also rest on runs that weren't added for it."]}}